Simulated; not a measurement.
{"formula": "LaMnSi", "space_group": "P4/nmm", "property": "altermagnetism and spin splitting", "method": {"name": "r²SCAN", "program": "dft", "known_error": "Its classing of a given order agreed with a second analysis for all 137 antiferromagnets in our tests, so it is as sure as the calculated order and structure."}, "notes": ["In the calculated order, spins are opposed in all of the Mn–Mn pairs at 2.97 Å and in none at 4.20 Å. The real crystal's pattern can be another.", "The remaining notes are on the crystal's structure and ground state.", "r²SCAN can give a metal moments that are too large, or that the real one lacks, and can choose the wrong order.", "r²SCAN's large moments on Mn made several metals' volumes over 5% too large in our tests."], "values": {"is_altermagnet": false, "largest_spin_moment_within_a_sphere_μB": 3.64}, "measured": ["Measured: ordered moment 3.27 μB (powder, for Mn, 1.4 K, neutron diffraction).", "Measured: ordered moment 3.27 μB (for Mn, at 1.4 K, by neutron diffraction, on a polycrystal)."], "structure": {"origin_choice": 2, "cell": {"a": 4.203, "c": 7.539}, "sites": [["La", "2c", 0.25, 0.25, 0.3302], ["Mn", "2a", 0.75, 0.25, 0], ["Si", "2c", 0.25, 0.25, 0.8067]], "relaxed_in": "r²SCAN", "starting_structure": "a calculated one from the Materials Project"}, "ground_state": {"method": "r²SCAN", "program": "dft", "energy_above_hull_meV_per_atom": 0, "magnetic_order": "antiferromagnetic"}, "notes_on_the_results": {"notes": ["It isn't an altermagnet, since an inversion takes one spin's atoms to the other's, which makes the two spins' bands the same at every k-point. None of the orders that were searched is one."]}}